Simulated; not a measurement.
{"material": "amorphous Si₇₉B₂₁ oxynitride with 51% N", "family": "silicate glasses and oxynitrides", "design": {"base": "Si", "second": "B", "second_percent": 21, "third": null, "third_percent": 0, "fourth": null, "fourth_percent": 0, "nitrogen": 51}, "nominal_atomic_percent": {"B": 8.37, "N": 30.68, "O": 29.48, "Si": 31.47}, "method": "One cell of this glass, which learned potentials quenched from the melt and DFT then relaxed. One cell's values scatter about the glass's. Springs kept the hot anions from pairing. So fast a quench leaves more disorder than a real glass has, and the composition may really crystallise or unmix. VASP then calculated the cells in r²SCAN+rVV10 at one k-point, without spin. A cell counts as relaxed if no force is over 0.15 eV/Å. A learned potential proposes how the ions follow a strain or a field, and directions in which it slides are pinned. That can leave one cell's modulus a fifth too high. The moduli are Voigt's averages, an upper bound. Neighbours are counted within 1.32 times the cation's usual distance to its three nearest anions, and their means are over the cations. The mean bond length averages each kind of bond's median. The formation energy is from the elements' crystals and molecules, whose runs had their own cutoff and k-meshes, with no correction. The electrons' responses are plain r²SCAN's. The spectrum is of independent electrons on a finer mesh, with the empty bands raised by HSE06's shift. Tauc's line is fitted where α is 30,000 to 200,000 per cm, and no gap is given where it ends well below the cells' lowest transitions. The index is at 633 nm, from ε∞ in a finite field, with that spectrum's dispersion.", "check_against_measurements": {"summary": "Against measurements on dense films and bulk glasses of oxides and oxynitrides, this method's mean error, and its root-mean-square error in a change, were: density 1% low and 5% (45 cases); Young's modulus 18% low and 21% (29 cases); index 1% high and 3% (34 cases); dielectric constant κ 3% low and 37% (76 cases); Tauc gap 13% low and 23% (31 cases, and 1 with no value). Over amorphous materials of all sorts, they were 1% high and 2% for 50 bond lengths, and 1% high and 13% for 53 coordination numbers. No formation energy or thermal conductivity was compared.", "properties": {"density": {"bar": "met", "least_change_taken_as_resolved": "12%"}, "Young's modulus": {"bar": "missed, with an error in a change of 21% (23% among films), against a bar of 11% and 64% for predicting no change", "least_change_taken_as_resolved": "26%"}, "refractive index": {"bar": "missed, with an error in a change of 4.1% among films, against a bar of 3.5% and 19% for predicting no change", "least_change_taken_as_resolved": "7%"}, "dielectric constant κ": {"bar": "missed, with an error in a change of 37% (45% among films), against a bar of 15% and 90% for predicting no change", "least_change_taken_as_resolved": "57%"}, "Tauc gap": {"bar": "missed, with an error in a change of 23%, against a bar of 9% and 39% for predicting no change", "least_change_taken_as_resolved": "26%"}, "mean bond length": {"bar": "missed, with an error in a change of 2.7% among films, against a bar of 2% and 22% for predicting no change", "least_change_taken_as_resolved": "4%"}, "mean coordination number": {"bar": "missed, with an error in a change of 13% (15% among films), against a bar of 10% and 69% for predicting no change", "least_change_taken_as_resolved": "17%"}}}, "caution": "Some of these results are doubtful; see the notes after them.", "atoms_in_the_cell": {"B": 8, "N": 30, "O": 29, "Si": 31}, "density_g_per_cm3": 2.637, "youngs_modulus_gpa": 143.711, "mean_coordination": 3.846, "mean_bond_length_angstrom": 1.648, "formation_energy_ev_per_atom": -1.813, "bulk_modulus_gpa": 96.816, "shear_modulus_gpa": 57.365, "failures": [], "structure_from_the_learned_potential": {"cubic_cell_side_angstrom": 10.529, "positions_angstrom": {"B": [[4.494, 8.399, 1.883], [2.061, 7.524, 8.67], [0.718, 0.396, 1.349], [2.903, 10.263, 1.452], [5.256, 2.513, 8.366], [6.241, 0.264, 8.594], [10.465, 8.706, 2.09], [8.871, 10.508, 3.201]], "N": [[8.779, 8.337, 10.368], [3.647, 1.012, 4.012], [3.98, 2.06, 8.15], [2.307, 5.665, 0.608], [5.27, 8.625, 0.643], [3.427, 9.247, 2.317], [9.867, 9.466, 3.202], [3.3, 7.959, 9.489], [0.808, 3.543, 1.345], [3.218, 8.801, 5.129], [2.158, 0.5, 8.006], [1.96, 0.77, 1.951], [7.279, 6.559, 1.652], [0.892, 7.519, 9.658], [4.963, 10.087, 8.655], [0.602, 9.917, 5.936], [0.568, 2.459, 9.085], [0.545, 9.517, 1.064], [10.331, 7.286, 1.747], [5.021, 5.893, 10.304], [2.531, 6.055, 8.4], [6.184, 5.362, 4.369], [10.124, 9.74, 8.704], [9.318, 4.267, 7.872], [9.066, 6.052, 5.691], [8.998, 0.659, 4.518], [4.909, 7.076, 2.432], [3.583, 3.157, 2.013], [9.71, 5.641, 0.045], [1.905, 3.558, 7.313]], "O": [[10.164, 2.519, 6.177], [5.495, 1.155, 1.819], [8.934, 3.154, 10.375], [7.392, 5.148, 9.619], [4.705, 0.455, 6.275], [0.309, 5.188, 3.681], [10.225, 1.193, 0.926], [7.763, 0.062, 2.413], [9.574, 2.988, 3.459], [6.826, 5.084, 6.864], [2.824, 3.245, 10.004], [7.908, 3.385, 5.311], [1.42, 5.638, 5.988], [6.445, 7.36, 5.969], [8.293, 7.73, 7.79], [6.318, 3.392, 2.819], [5.508, 9.632, 3.651], [3.307, 10.384, 0.171], [6.349, 1.346, 4.339], [7.415, 10.119, 8.648], [6.344, 1.637, 8.416], [4.145, 5.526, 6.332], [5.122, 3.122, 5.32], [0.641, 7.642, 4.834], [5.844, 3.352, 0.378], [5.426, 3.87, 8.474], [1.609, 2.859, 3.792], [8.605, 8.762, 5.45], [1.686, 8.367, 7.437]], "Si": [[5.762, 7.014, 0.822], [10.495, 8.832, 10.139], [9.817, 9.713, 4.926], [10.426, 2.589, 0.132], [6.394, 3.626, 4.408], [0.205, 3.249, 7.588], [8.088, 7.471, 6.213], [4.231, 9.257, 9.931], [5.922, 4.534, 9.821], [0.896, 9.972, 7.63], [2.585, 5.132, 7.015], [0.438, 3.7, 3.028], [8.52, 8.985, 8.805], [6.293, 0.37, 3.004], [8.892, 4.566, 9.564], [2.347, 2.422, 8.605], [5.239, 2.767, 1.729], [4.86, 1.511, 5.093], [5.681, 5.897, 5.986], [3.384, 6.298, 9.856], [8.359, 4.706, 6.521], [1.727, 8.582, 5.689], [0.206, 6.091, 5.031], [0.717, 6.404, 0.414], [6.253, 6.345, 3.036], [8.86, 6.934, 0.858], [2.68, 1.953, 2.959], [3.817, 9.733, 3.939], [3.845, 0.46, 7.694], [9.243, 2.262, 4.874], [2.436, 3.94, 0.867]]}}, "structure_relaxed_by_dft": {"cubic_cell_side_angstrom": 10.506, "positions_angstrom": {"B": [[4.499, 8.373, 1.899], [2.067, 7.503, 8.638], [0.715, 0.387, 1.354], [2.9, 10.234, 1.476], [5.229, 2.538, 8.306], [6.238, 0.299, 8.568], [10.476, 8.689, 2.082], [8.871, 0.002, 3.177]], "N": [[8.759, 8.306, 10.342], [3.623, 1.01, 4.026], [3.963, 2.05, 8.098], [2.316, 5.638, 0.602], [5.266, 8.607, 0.653], [3.441, 9.228, 2.343], [9.874, 9.467, 3.176], [3.313, 7.947, 9.452], [0.796, 3.518, 1.337], [3.238, 8.762, 5.15], [2.162, 0.482, 8.006], [1.948, 0.757, 1.968], [7.288, 6.53, 1.646], [0.903, 7.496, 9.626], [4.974, 10.087, 8.657], [0.612, 9.897, 5.917], [0.56, 2.424, 9.066], [0.572, 9.49, 1.044], [10.324, 7.271, 1.736], [5.028, 5.894, 10.28], [2.546, 6.036, 8.373], [6.189, 5.293, 4.383], [10.091, 9.71, 8.671], [9.301, 4.25, 7.858], [9.037, 6.044, 5.68], [8.976, 0.661, 4.513], [4.931, 7.053, 2.443], [3.56, 3.141, 2.012], [9.707, 5.621, 0.041], [1.891, 3.548, 7.307]], "O": [[10.146, 2.528, 6.153], [5.47, 1.158, 1.814], [8.898, 3.133, 10.354], [7.379, 5.128, 9.589], [4.739, 0.438, 6.263], [0.301, 5.18, 3.669], [10.181, 1.18, 0.956], [7.755, 0.095, 2.401], [9.523, 2.99, 3.45], [6.814, 5.086, 6.875], [2.823, 3.21, 9.986], [7.882, 3.36, 5.321], [1.397, 5.637, 5.982], [6.4, 7.34, 5.925], [8.22, 7.728, 7.772], [6.28, 3.435, 2.767], [5.524, 9.668, 3.706], [3.304, 10.364, 0.188], [6.331, 1.458, 4.304], [7.417, 10.142, 8.647], [6.33, 1.674, 8.345], [4.122, 5.505, 6.302], [5.072, 3.125, 5.337], [0.63, 7.636, 4.804], [5.8, 3.32, 0.326], [5.362, 3.897, 8.432], [1.583, 2.856, 3.796], [8.581, 8.742, 5.426], [1.676, 8.341, 7.413]], "Si": [[5.771, 7.004, 0.834], [10.476, 8.807, 10.106], [9.801, 9.685, 4.906], [10.387, 2.557, 0.133], [6.363, 3.54, 4.384], [0.202, 3.232, 7.574], [8.04, 7.459, 6.189], [4.235, 9.243, 9.922], [5.903, 4.532, 9.78], [0.892, 9.946, 7.609], [2.572, 5.11, 6.989], [0.417, 3.692, 3.012], [8.487, 8.972, 8.792], [6.29, 0.4, 2.994], [8.88, 4.548, 9.546], [2.339, 2.395, 8.585], [5.209, 2.766, 1.695], [4.82, 1.522, 5.102], [5.663, 5.861, 5.964], [3.392, 6.285, 9.833], [8.334, 4.695, 6.513], [1.728, 8.554, 5.67], [0.192, 6.086, 5.016], [0.735, 6.38, 0.412], [6.255, 6.266, 3.035], [8.853, 6.903, 0.86], [2.659, 1.949, 2.967], [3.822, 9.71, 3.96], [3.849, 0.441, 7.671], [9.213, 2.258, 4.868], [2.427, 3.918, 0.867]]}}, "notes_on_the_results": {"known_limit": "Over the 6 cells of amorphous Si₇₉B₂₁ oxynitride with 51% N, 7 of the 49 B atoms have only two neighbours. The learned potential's fast quench often leaves such atoms, so boron's coordination here, and the properties that depend on it, needn't be a real glass's. "}, "run_times": ["melt and quench on the learned potential PET-MAD-S 1.6 (with VASP's single points, to correct its pressure), 6 runs (98 to 100 atoms): 3,528 to 7,263 s each on 4 vCPUs (AMD EPYC, Intel Xeon).", "r²SCAN+rVV10 relaxation in VASP, 6 runs (98 to 100 atoms): 289 to 716 s each on 16 vCPUs (AMD EPYC, Intel Xeon).", "r²SCAN response to a field in VASP, 3 runs (98 to 100 atoms): 770 to 1,076 s each on 16 vCPUs (AMD EPYC, Intel Xeon).", "r²SCAN+rVV10 force constants in VASP, 3 runs (98 to 100 atoms): 527 to 1,113 s each on 16 vCPUs (AMD EPYC).", "r²SCAN+rVV10 elastic constants in VASP, 6 runs (98 to 100 atoms): 699 to 1,027 s each on 16 vCPUs (AMD EPYC, Intel Xeon).", "HSE06 levels in VASP, 4 runs (98 to 100 atoms): 89 to 622 s each on 16 vCPUs (AMD EPYC, Intel Xeon).", "r²SCAN optical spectrum in VASP, 4 runs (98 to 100 atoms): 286 to 1,243 s each on 16 vCPUs (AMD EPYC, Intel Xeon).", "r²SCAN response to a field in VASP, with no result: 61 s on 16 vCPUs (Intel Xeon)."]}